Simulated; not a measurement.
{"formula": "Mg2C3", "space_group": "Pnnm", "property": "band gap's change with temperature", "method": {"name": "the non-adiabatic theory of Allen, Heine and Cardona, with r²SCAN's electrons and harmonic phonons from displaced atoms in a supercell", "program": "VASP 6.6.1, with our DFT code for the Born charges, the electronic permittivity and the expansion's effect on the gap; UPET 0.3.1 for the learned potentials; phonopy 4.13.0 to test the phonons; and our own scripts for the force constants, the longest polar waves, Fröhlich's estimate and the expansion", "known_error": "In our tests on tetrahedral group IV, III–V and II–VI semiconductors, 12 slopes near 300 K were typically 12% off measurement, mostly too gentle, and 15 zero-point shifts 40% off (most against the values in Miglio et al., arXiv:2011.12765), mostly too large in size, but other crystals may err far more: in LiH the method missed nearly all of the gap's measured fall from 0 to 300 K."}, "notes": ["Each shift, and each change of the cell, is from the static crystal, whose atoms are at rest. A band edge's shift is positive upward in energy. The edges' wave vectors are the ground state's, and a real or warm crystal may order its valleys otherwise. Excitons, spin–orbit coupling and the phonons' anharmonicity are left out.", "The thermal expansion is by the quasi-harmonic approximation to first order, in the learned potential PET-OMAD, on a structure that the potential relaxed and DFT didn't. Its strains are put on the cell that is given, and DFT gives their effect on the gap.", "The phonons were calculated in one supercell, of 120 atoms and with one wave vector for its electrons, and interpolated to a mesh of 14×12×34, with a correction for longer polar waves.", "A broadening of the levels by 20 meV leaves the polar phonons' part of the slope unsure by about 20%, and usually too steep.", "Fröhlich's binding, αħω, is what the field of the polar phonons alone would give a carrier at its band edge, and is only for comparison. Its mass is the square of the mean of √m over directions and over the edge's bands, a polar phonon's energy from the edge.", "A band edge's k is in the reciprocal vectors of the cell that is given.", "The remaining notes are on the crystal's structure and ground state.", "The gap in r²SCAN is typically 20 to 30% too narrow, by our tests."], "caution": "Some of these results are doubtful; see the notes after them.", "structure": {"cell": {"a": 5.264, "b": 6.401, "c": 3.718}, "sites": [["Mg", "4g", 0.3917, 0.2089, 0], ["C", "2a", 0, 0, 0], ["C", "4g", 0.207, 0.8827, 0]], "relaxed_in": "r²SCAN", "starting_structure": "a calculated one from the Materials Project"}, "values": {"slope_at_300_K_meV_per_K": null, "zero_point_shift_meV": null, "shift_at_300_K_meV": null, "change_from_0_to_300_K_meV": null, "band_gap_at_300_K_in_r²SCAN_eV": null, "by_vibrations_at_a_fixed_lattice": {"slope_at_300_K_meV_per_K": -0.39, "zero_point_shift_meV": -288, "shift_at_300_K_meV": -346}, "valence_edge_at_a_fixed_lattice": {"at": "Γ", "slope_at_300_K_meV_per_K": 0.23, "zero_point_shift_meV": 153, "shift_at_300_K_meV": 190}, "conduction_edge_at_a_fixed_lattice": {"at": "a point near k = (0, 0, 0.48)", "slope_at_300_K_meV_per_K": -0.16, "zero_point_shift_meV": -135, "shift_at_300_K_meV": -156}, "frohlich_coupling": {"hole": 1.8, "electron": 1.1}, "frohlich_binding_meV": {"hole": 134, "electron": 82}, "frohlich_mass_m_e": {"hole": 1.8, "electron": 0.65}, "mean_electronic_permittivity": 5.1, "mean_static_permittivity": 10.1, "mean_polar_phonon_meV": 75, "mean_phonon_meV": 64, "rms_displacement_along_one_axis_pm": {"C": {"0 K": 5.7, "300 K": 8.1}, "Mg": {"0 K": 5.4, "300 K": 8.5}}}, "ground_state": {"method": "r²SCAN", "program": "our DFT code", "energy_above_hull_meV_per_atom": 59, "band_gap_eV": 1.98, "magnetic_order": "none"}, "notes_on_the_results": {"notes": ["The expansion changes the volume by +1.19% at 0 K and +1.65% at 300 K, by which temperature it has changed a by +0.33%, b by −0.23% and c by +1.55%.", "That would move the gap by +40 meV at 0 K and +79 meV at 300 K, with a slope of +0.200 meV/K.", "A second learned potential, PET-MAD, gives its own expansion, likewise of a structure that it relaxed, which moves the gap by −9 meV at 0 K and −17 meV at 300 K, with a slope of −0.037 meV/K.", "The two potentials differ too much for either to be trusted.", "With that expansion the gap's shifts at 0 and 300 K would be −248 and −267 meV, with a slope of −0.192 meV/K. Those totals are too unsure to be among the values, and the shifts at a fixed lattice aren't those of a real crystal.", "Halving that mesh moves the shifts at 0 and 300 K by 10 and 10 meV, and the slope by 0.01 meV/K.", "In VASP's runs for the vibrations, the gap between the wave vectors of the ground state's edges is 1.97 eV before any shift."]}, "run_times": {"this_property": ["Our DFT code, r²SCAN single point, 8 runs (10 atoms): from 5 s (120 k-points) to 10 s (280 k-points) on 4 vCPUs (AMD EPYC), summing to 60 s.", "Our DFT code, r²SCAN DFPT permittivity and Born charges with their ground state (10 atoms, 120 k-points, further k-points of its own for the field's response): 8 s on 16 vCPUs (AMD EPYC).", "The learned potential PET-OMAD, relaxation, and quasi-harmonic phonons in supercells (10-atom unit cell): 2.0 min on 4 vCPUs (AMD EPYC).", "Our DFT code, r²SCAN single point with band energies, 8 runs (10 atoms, 72 k-points): from 6 s to 10 s (both of those: bands at 57 k-points) on 4 vCPUs (AMD EPYC), summing to 65 s.", "The learned potential PET-MAD, relaxation, and quasi-harmonic phonons in supercells (10-atom unit cell): 2.0 min on 4 vCPUs (AMD EPYC)."]}}